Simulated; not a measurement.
{"formula": "C10H18N2O8Zn", "space_group": "P2_1/c", "property": "refractive index and optical absorption", "method": {"name": "r²SCAN+rVV10 by independent particles, moved to HSE06's gap, without excitons, local fields, phonons or spin–orbit coupling", "program": "dft", "known_error": "In our tests on 54 crystals with direct gaps over 1.2 eV, it missed the refractive index measured below the gap by 3% on average, while Abbe numbers were about a quarter too high, and absorption near the edge was often only half the measured."}, "notes": ["Local fields would lower the index and the absorption most for light polarised perpendicular to its chains.", "Coordinates of k are in the reciprocal axes of the conventional cell.", "The remaining notes are on the crystal's structure and ground state.", "The gap in r²SCAN+rVV10 is typically 20 to 30% too narrow, by our tests."], "caution": "The crystal's structure or ground state is in some doubt; see the notes after the results.", "structure": {"cell": {"a": 8.327, "b": 11.795, "c": 7.905, "beta": 114.98}, "sites": [["N", "4e", 0.4272, 0.2171, 0.0264], ["H", "4e", 0.1146, 0.7065, 0.5533], ["H", "4e", 0.1226, 0.6594, 0.745], ["H", "4e", 0.162, 0.2411, 0.9423], ["H", "4e", 0.3265, 0.1233, 0.4184], ["H", "4e", 0.3104, 0.6843, 0.2906], ["H", "4e", 0.374, 0.6289, 0.5176], ["H", "4e", 0.4514, 0.563, 0.364], ["H", "4e", 0.4686, 0.6216, 0.8747], ["H", "4e", 0.5286, 0.1601, 0.4082], ["Zn", "2a", 0, 0, 0], ["C", "4e", 0.0077, 0.0352, 0.3829], ["C", "4e", 0.0345, 0.5785, 0.9665], ["C", "4e", 0.2677, 0.1774, -0.0042], ["C", "4e", 0.418, 0.6437, 0.4075], ["C", "4e", 0.4541, 0.1646, 0.4932], ["O", "4e", 0.0183, 0.0802, 0.2449], ["O", "4e", 0.0773, 0.6731, 0.9265], ["O", "4e", 0.1451, 0.6391, 0.6349], ["O", "4e", 0.239, 0.0771, 0.0234]], "relaxed_in": "r²SCAN+rVV10", "starting_structure": "a measured one from the Crystallography Open Database"}, "values": {"refractive_index_at_long_wavelengths": 1.64, "electronic_permittivity": 2.7, "refractive_index_at_589_nm": 1.67, "refractive_index_at_589_nm_by_polarisation": {"at 47° from a": 1.55, "at 22° from c": 1.72, "along b": 1.75}, "birefringence_at_long_wavelengths": 0.176, "birefringence_at_589_nm": 0.198, "abbe_number": 28, "onset_of_direct_absorption_at_1_per_μm_eV": 4.74, "onset_above_band_gap_eV": 0.14, "onset_of_direct_absorption_at_10_per_μm_eV": 5.05, "direct_absorption_at_589_nm_per_μm": 0, "efficiency_of_an_ideal_solar_cell_0.5_μm_thick_by_direct_absorption_percent": 0.0}, "ground_state": {"method": "r²SCAN+rVV10", "program": "dft", "energy_above_hull_meV_per_atom": 180, "magnetic_order": "none"}, "notes_on_the_results": {"notes": ["Every transition is moved up by 1.22 eV, which makes the least direct gap 4.60 eV, as in HSE06. That is also its band gap.", "The transition across r²SCAN+rVV10's least direct gap, at the zone-boundary point k = (0.5, 0, 0), is forbidden or nearly so: its Kane energy 2|p|²/m is under 0.01 eV. The first transition at that point whose mean Kane energy is 1 eV or more lies 0.57 eV higher.", "Some polarisation reaches 1 per μm at 4.69 eV, and at 5.05 eV all of them do, a spread of 0.36 eV. The first polarisation lies along b and the last nearly perpendicular to the bc plane, 90° apart. In between, the strongest absorption falls back to 0.84 per μm, at 5.02 eV.", "Up to 12 eV, the mean ε₂, smoothed by 0.1 eV, has 5 peaks, of which the lowest in energy and the most prominent are 7.8 at 5.2 eV, 0.26 at 6.0 eV, 2.8 at 6.8 eV and 2.1 at 8.3 eV.", "The onsets share the error of HSE06's gap. In our tests on crystals other than halides to which it gave 4 to 6 eV, HSE06 missed 14 measured band gaps by 0.4 eV on average, nearly always too narrow, and 28 edges of absorption by as much, either way.", "The remaining notes are on the crystal's structure and ground state.", "The crystal's relaxation moved far from the starting structure.", "Its volume ends 5% smaller than in the measured structure from which it began. The calculation leaves out thermal and zero-point expansion."]}, "run_times": {"this_property": ["HSE06 single point with band energies (78 atoms, 10 k-points, bands at 6 k-points): 31 s on 32 vCPUs (AMD EPYC).", "r²SCAN+rVV10 single point with independent-particle optics (78 atoms, 24 k-points, 306 bands, k·p interpolation between the k-points): 61 s on 16 vCPUs (AMD EPYC).", "r²SCAN+rVV10 single point with independent-particle optics (78 atoms, 24 k-points, 1 k-point for the optics, 106 empty bands): 36 s on 16 vCPUs (AMD EPYC).", "Together these used 42 vCPU-minutes."]}}